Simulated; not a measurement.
{"pair": "K–Sb", "atomic_numbers": [19, 51], "series": ["Short-range repulsion between K and another atom", "Short-range repulsion between Sb and another atom"], "about": "The energy of two neutral atoms as they're pushed together, over that of the separate atoms in the same method. It sets how an ion scatters and slows in plasma etching, sputtering and implantation. Each value is that of the lowest electronic state found with the nuclei at rest. A real collision can be too fast to stay in that state, and can eject electrons, and in a solid the neighbours change the last few eV.", "method": "All-electron calculations in PySCF, spin-unrestricted, with scalar relativity (spin-free X2C), Gaussian nuclei, density fitting and no spin–orbit coupling. The basis is Dyall's uncontracted all-electron triple-zeta one, to which we added even-tempered diffuse functions, and d and f functions in its gaps. It has no counterpoise correction. Of the functionals, r²SCAN is the main one, and only ωB97M-V has a term for dispersion.", "search": "At each distance r²SCAN searched the spins and the numbers of filled σ, π, δ and φ orbitals, in the like double-zeta basis, with real orbitals and the symmetry C2v. It moved one electron at a time, tried the neighbouring distances' configurations and orbitals, and tried opposite spins on the two atoms. The other methods ranked up to twelve of its configurations within 2 eV of its lowest, in that basis. Its own lowest few and each of theirs were then run in the triple-zeta basis, where each method gives its lowest. They all start from r²SCAN's orbitals, so they can miss a state that it puts higher or lacks, as where Hartree–Fock would part the two spins further, or slide into another of the same symmetry. No solution's stability was tested, so one may be a saddle point, and too high. For each free atom, up to eight within 2 eV were run in every method. A d-block atom was also run from every high-spin filling of its s and d orbitals, and of their hybrids. Under about 100 eV, Hartree–Fock then made a like search of its own for the pair, and gives the lower of its two results. MP2 and CCSD(T) weren't run on that search's states.", "correlated_methods": "CCSD(T) is unrestricted MP2 in the triple-zeta basis, plus the difference between CCSD(T) and MP2 in the double-zeta one, without its highest empty orbitals. For the pair it's the lowest over the configurations that are lowest in r²SCAN, ωB97M-V or MP2. A run with an amplitude over 0.6 has broken down, and isn't counted, for the pair or for an atom. CCSD(T) also needs the same Hartree–Fock determinant in both bases. So under 100 eV it isn't given where a jump in the difference between their MP2 correlation energies suggests otherwise, as at about 0.2% of points. MP2 and CCSD(T) correlate the outer 32 of the 70 electrons, and are given only at distances where a gap still lies between those and the rest. In MP2 tests of four heavy pairs that freeze shallow shells, that raised the repulsion by up to 4% at 20 to 110 eV, and by up to 16% at a few eV.", "formulas": "ZBL, Kr–C and Molière aren't calculations of this pair. They're the general screened Coulomb formulas that simulators of sputtering and implantation use, with the last two on Firsov's screening length, as in SDTrimSP's manual (Mutzke et al., report IPP 2019-02).", "numerical_checks": "A sample of 89 pairs was searched again, about twice as widely. Atoms with open d shells are the hardest to search, and there is one such atom in 39 of those pairs, and two in 14. Of the sample's 1845 distances, the second search was over 0.05 eV lower at 5 (at worst by 0.08 eV, for Mg–La at 2.2 Å, or 4% of its energy of 2.11 eV), and the first at 4 (at worst by 0.12 eV, for Br–Zr at 2 Å, or 7.1% of its energy of -1.67 eV). At 24 test geometries of 12 pairs, a much finer grid, exact integrals on the same density, and dropping fewer nearly dependent functions each moved r²SCAN's repulsion by at most 0.004 eV, and at most 0.7%.", "lab_check": "This sort of pair hasn't been checked against measurements, which we have only for pairs of noble gases. Pairs of noble gases missed our check against 26 curves of 14 pairs, which were fitted to the scattering of fast beams between 1954 and 1974, and mostly come from one review (Leonas, Sov. Phys. Usp. 15, 266 (1973)). At the middles of those curves, from 0.4 to 78 eV, r²SCAN's closest approach is off by a mean 5.4% (the mark was 5%, the signed mean is +3.7% and the worst 13%), CCSD(T)'s by 5.4% and the ZBL formula's by 9.7%. In its changes between pairs, of a mean 0.61 Å, r²SCAN is off by 21% (the mark was a third), with the right sign in 219 of the 222 over 0.1 Å.", "free_atoms_in_r²SCAN": {"K": {"spin": 1, "highest_filled_level_eV": -2.59}, "Sb": {"spin": 3, "highest_filled_level_eV": -5.83}}, "energies_eV": [{"distance_Å": 0.25, "r²SCAN": 10033.4, "LDA": 10008.5, "PBE0": 10029.0, "ωB97M-V": 10034.7, "Hartree–Fock": 10051.3, "MP2": 10043.3, "CCSD(T)": 10044.2, "ZBL": 10057.5, "Kr–C": 9789.3, "Molière": 9816.9}, {"distance_Å": 0.3, "r²SCAN": 6632.4, "LDA": 6611.4, "PBE0": 6628.5, "ωB97M-V": 6633.0, "Hartree–Fock": 6648.0, "MP2": 6639.6, "CCSD(T)": 6640.8, "ZBL": 6515.4, "Kr–C": 6375.6, "Molière": 6627.4}, {"distance_Å": 0.35, "r²SCAN": 4475.6, "LDA": 4458.6, "PBE0": 4472.9, "ωB97M-V": 4476.6, "Hartree–Fock": 4488.4, "MP2": 4480.8, "CCSD(T)": 4482.1, "ZBL": 4406.0, "Kr–C": 4324.6, "Molière": 4681.9}, {"distance_Å": 0.4, "r²SCAN": 3145.2, "LDA": 3130.6, "PBE0": 3143.4, "ωB97M-V": 3146.7, "Hartree–Fock": 3158.1, "MP2": 3150.4, "CCSD(T)": 3151.6, "ZBL": 3081.3, "Kr–C": 3026.1, "Molière": 3414.5}, {"distance_Å": 0.45, "r²SCAN": 2287.3, "LDA": 2274.1, "PBE0": 2285.9, "ωB97M-V": 2288.8, "Hartree–Fock": 2300.1, "MP2": 2292.6, "CCSD(T)": 2293.6, "ZBL": 2213.8, "Kr–C": 2171.0, "Molière": 2548.0}, {"distance_Å": 0.5, "r²SCAN": 1714.6, "LDA": 1702.9, "PBE0": 1713.6, "ωB97M-V": 1716.3, "Hartree–Fock": 1727.5, "MP2": 1719.9, "CCSD(T)": 1721.0, "ZBL": 1626.0, "Kr–C": 1590.1, "Molière": 1933.8}, {"distance_Å": 0.6, "r²SCAN": 1006.6, "LDA": 997.6, "PBE0": 1005.5, "ωB97M-V": 1007.7, "Hartree–Fock": 1015.7, "MP2": 1009.9, "CCSD(T)": 1010.5, "ZBL": 923.9, "Kr–C": 896.7, "Molière": 1154.5}, {"distance_Å": 0.7, "r²SCAN": 596.2, "LDA": 589.4, "PBE0": 595.5, "ωB97M-V": 597.2, "Hartree–Fock": 603.4, "MP2": 598.3, "CCSD(T)": 598.9, "ZBL": 553.1, "Kr–C": 532.7, "Molière": 712.1}, {"distance_Å": 0.8, "r²SCAN": 373.1, "LDA": 367.8, "PBE0": 372.7, "ωB97M-V": 374.1, "Hartree–Fock": 379.5, "MP2": 374.6, "CCSD(T)": 375.2, "ZBL": 344.2, "Kr–C": 329.0, "Molière": 449.2}, {"distance_Å": 0.9, "r²SCAN": 246.2, "LDA": 242.0, "PBE0": 245.9, "ωB97M-V": 247.0, "Hartree–Fock": 251.9, "MP2": 247.3, "CCSD(T)": 247.8, "ZBL": 220.8, "Kr–C": 209.3, "Molière": 288.0}, {"distance_Å": 1.0, "r²SCAN": 167.7, "LDA": 163.9, "PBE0": 167.4, "ωB97M-V": 168.1, "Hartree–Fock": 173.1, "MP2": 168.0, "CCSD(T)": 168.7, "ZBL": 145.1, "Kr–C": 136.1, "Molière": 187.0}, {"distance_Å": 1.1, "r²SCAN": 115.6, "LDA": 112.2, "PBE0": 115.4, "ωB97M-V": 116.0, "Hartree–Fock": 120.8, "MP2": 115.9, "CCSD(T)": 116.6, "ZBL": 97.42, "Kr–C": 90.05, "Molière": 122.7}, {"distance_Å": 1.2, "r²SCAN": 79.71, "LDA": 76.75, "PBE0": 79.59, "ωB97M-V": 80.07, "Hartree–Fock": 84.61, "MP2": 80.04, "CCSD(T)": 80.71, "ZBL": 66.62, "Kr–C": 60.37, "Molière": 81.15}, {"distance_Å": 1.3, "r²SCAN": 54.72, "LDA": 52.15, "PBE0": 54.65, "ωB97M-V": 55.01, "Hartree–Fock": 59.16, "MP2": 55.08, "CCSD(T)": 55.63, "ZBL": 46.33, "Kr–C": 40.89, "Molière": 54.06}, {"distance_Å": 1.4, "r²SCAN": 37.49, "LDA": 35.26, "PBE0": 37.46, "ωB97M-V": 37.71, "Hartree–Fock": 41.46, "MP2": 37.88, "CCSD(T)": 38.31, "ZBL": 32.72, "Kr–C": 27.92, "Molière": 36.22}, {"distance_Å": 1.5, "r²SCAN": 25.73, "LDA": 23.8, "PBE0": 25.74, "ωB97M-V": 25.89, "Hartree–Fock": 29.3, "MP2": 26.14, "CCSD(T)": 26.48, "ZBL": 23.44, "Kr–C": 19.2, "Molière": 24.4}, {"distance_Å": 1.6, "r²SCAN": 17.76, "LDA": 16.05, "PBE0": 17.79, "ωB97M-V": 17.87, "Hartree–Fock": 20.99, "MP2": 18.18, "CCSD(T)": 18.43, "ZBL": 17.0, "Kr–C": 13.27, "Molière": 16.5}, {"distance_Å": 1.8, "r²SCAN": 8.651, "LDA": 7.277, "PBE0": 8.701, "ωB97M-V": 8.669, "Hartree–Fock": 11.37, "MP2": 9.073, "CCSD(T)": 9.191, "ZBL": 9.268, "Kr–C": 6.427, "Molière": 7.64}, {"distance_Å": 2.0, "r²SCAN": 4.361, "LDA": 3.21, "PBE0": 4.398, "ωB97M-V": 4.279, "Hartree–Fock": 6.662, "MP2": 4.737, "CCSD(T)": 4.757, "ZBL": 5.254, "Kr–C": 3.156, "Molière": 3.581}, {"distance_Å": 2.2, "r²SCAN": 2.282, "LDA": 1.301, "PBE0": 2.297, "ωB97M-V": 2.107, "Hartree–Fock": 4.066, "MP2": 2.599, "CCSD(T)": 2.534, "ZBL": 3.073, "Kr–C": 1.567, "Molière": 1.695}, {"distance_Å": 2.4, "r²SCAN": 0.664, "LDA": 0.077, "PBE0": 0.738, "ωB97M-V": 0.668, "Hartree–Fock": 2.133, "MP2": 1.056, "CCSD(T)": 1.047, "ZBL": 1.843, "Kr–C": 0.784, "Molière": 0.809}, {"distance_Å": 2.6, "r²SCAN": -0.246, "LDA": -0.692, "PBE0": -0.157, "ωB97M-V": -0.257, "Hartree–Fock": 1.028, "MP2": 0.136, "CCSD(T)": 0.1, "ZBL": 1.127, "Kr–C": 0.395, "Molière": 0.389}, {"distance_Å": 2.8, "r²SCAN": -0.76, "LDA": -1.248, "PBE0": -0.753, "ωB97M-V": -0.862, "Hartree–Fock": 0.388, "MP2": -0.483, "CCSD(T)": -0.539, "ZBL": 0.699, "Kr–C": 0.201, "Molière": 0.188}], "closest_approach": {"about": "The turning point of a head-on collision with that energy in the centre-of-mass frame, by interpolating each method's energies.", "values": [{"energy_eV": 1, "distance_Å": {"r²SCAN": 2.349, "LDA": 2.242, "PBE0": 2.358, "ωB97M-V": 2.346, "Hartree–Fock": 2.607, "MP2": 2.41, "CCSD(T)": 2.408, "ZBL": 2.65, "Kr–C": 2.329, "Molière": 2.343}, "formulas'_errors_in_%_of_r²SCAN's_distance": {"ZBL": 12.8, "Kr–C": -0.8, "Molière": -0.3}, "of_the_methods_but_Hartree–Fock": {"spread_in_%_of_r²SCAN's_distance": 7.2, "against_ZBL": "all stop the atoms closer together"}}, {"energy_eV": 3, "distance_Å": {"r²SCAN": 2.122, "LDA": 2.016, "PBE0": 2.124, "ωB97M-V": 2.105, "Hartree–Fock": 2.299, "MP2": 2.156, "CCSD(T)": 2.15, "ZBL": 2.209, "Kr–C": 2.014, "Molière": 2.047}, "formulas'_errors_in_%_of_r²SCAN's_distance": {"ZBL": 4.1, "Kr–C": -5.1, "Molière": -3.5}, "of_the_methods_but_Hartree–Fock": {"spread_in_%_of_r²SCAN's_distance": 6.6, "against_ZBL": "all stop the atoms closer together"}}, {"energy_eV": 10, "distance_Å": {"r²SCAN": 1.759, "LDA": 1.72, "PBE0": 1.76, "ωB97M-V": 1.76, "Hartree–Fock": 1.846, "MP2": 1.771, "CCSD(T)": 1.775, "ZBL": 1.774, "Kr–C": 1.678, "Molière": 1.73}, "formulas'_errors_in_%_of_r²SCAN's_distance": {"ZBL": 0.9, "Kr–C": -4.6, "Molière": -1.6}, "of_the_methods_but_Hartree–Fock": {"spread_in_%_of_r²SCAN's_distance": 3.2, "against_ZBL": "they disagree on the sign"}}, {"energy_eV": 30, "distance_Å": {"r²SCAN": 1.459, "LDA": 1.441, "PBE0": 1.459, "ωB97M-V": 1.461, "Hartree–Fock": 1.493, "MP2": 1.463, "CCSD(T)": 1.466, "ZBL": 1.426, "Kr–C": 1.381, "Molière": 1.448}, "formulas'_errors_in_%_of_r²SCAN's_distance": {"ZBL": -2.3, "Kr–C": -5.3, "Molière": -0.8}, "of_the_methods_but_Hartree–Fock": {"spread_in_%_of_r²SCAN's_distance": 1.7, "against_ZBL": "all stop the atoms farther apart"}}, {"energy_eV": 100, "distance_Å": {"r²SCAN": 1.139, "LDA": 1.13, "PBE0": 1.139, "ωB97M-V": 1.14, "Hartree–Fock": 1.153, "MP2": 1.14, "CCSD(T)": 1.142, "ZBL": 1.093, "Kr–C": 1.074, "Molière": 1.149}, "formulas'_errors_in_%_of_r²SCAN's_distance": {"ZBL": -4.0, "Kr–C": -5.7, "Molière": 0.9}, "of_the_methods_but_Hartree–Fock": {"spread_in_%_of_r²SCAN's_distance": 1.0, "against_ZBL": "all stop the atoms farther apart"}}, {"energy_eV": 300, "distance_Å": {"r²SCAN": 0.851, "LDA": 0.847, "PBE0": 0.851, "ωB97M-V": 0.852, "Hartree–Fock": 0.856, "MP2": 0.852, "CCSD(T)": 0.853, "ZBL": 0.83, "Kr–C": 0.82, "Molière": 0.891}, "formulas'_errors_in_%_of_r²SCAN's_distance": {"ZBL": -2.5, "Kr–C": -3.7, "Molière": 4.6}, "of_the_methods_but_Hartree–Fock": {"spread_in_%_of_r²SCAN's_distance": 0.6, "against_ZBL": "all stop the atoms farther apart"}}, {"energy_eV": 1000, "distance_Å": {"r²SCAN": 0.601, "LDA": 0.6, "PBE0": 0.601, "ωB97M-V": 0.601, "Hartree–Fock": 0.603, "MP2": 0.602, "CCSD(T)": 0.602, "ZBL": 0.585, "Kr–C": 0.58, "Molière": 0.629}, "formulas'_errors_in_%_of_r²SCAN's_distance": {"ZBL": -2.6, "Kr–C": -3.5, "Molière": 4.6}, "of_the_methods_but_Hartree–Fock": {"spread_in_%_of_r²SCAN's_distance": 0.4, "against_ZBL": "all stop the atoms farther apart"}}, {"energy_eV": 3000, "distance_Å": {"r²SCAN": 0.4071, "LDA": 0.4064, "PBE0": 0.407, "ωB97M-V": 0.4072, "Hartree–Fock": 0.4078, "MP2": 0.4074, "CCSD(T)": 0.4074, "ZBL": 0.4039, "Kr–C": 0.4013, "Molière": 0.4217}, "formulas'_errors_in_%_of_r²SCAN's_distance": {"ZBL": -0.8, "Kr–C": -1.4, "Molière": 3.6}, "of_the_methods_but_Hartree–Fock": {"spread_in_%_of_r²SCAN's_distance": 0.3, "against_ZBL": "all stop the atoms farther apart"}}]}, "momentum_transfer_cross_section": {"about": "The classical scattering integral of 1 − cos θ over the impact area, at that energy in the centre-of-mass frame, by our own quadrature. A calculated curve counts only where it's positive, so the pair's attraction is left out. The nuclear stopping is the energy that the moving atom loses to one at rest, integrated over the impact area, and so is that area times half its loss in a head-on collision. It's for the elements' mean masses, and leaves out electronic stopping.", "values": [{"energy_eV": 100, "area_Å²": {"r²SCAN": 4.78, "LDA": 4.71, "PBE0": 4.78, "ωB97M-V": 4.8, "Hartree–Fock": 4.92, "MP2": 4.79, "CCSD(T)": 4.81, "ZBL": 4.41, "Kr–C": 4.24, "Molière": 4.78}, "formulas'_errors_in_%_of_r²SCAN's_area": {"ZBL": -7.8, "Kr–C": -11.3, "Molière": 0.0}, "nuclear_stopping": {"K on Sb": {"energy_in_the_laboratory_eV": 132, "eV_Å²": {"r²SCAN": 233.0, "ZBL": 215.0}}, "Sb on K": {"energy_in_the_laboratory_eV": 411, "eV_Å²": {"r²SCAN": 724.0, "ZBL": 668.0}}}}, {"energy_eV": 300, "area_Å²": {"r²SCAN": 2.81, "LDA": 2.79, "PBE0": 2.81, "ωB97M-V": 2.82, "Hartree–Fock": 2.85, "MP2": 2.82, "CCSD(T)": 2.82, "ZBL": 2.62, "Kr–C": 2.55, "Molière": 2.98}, "formulas'_errors_in_%_of_r²SCAN's_area": {"ZBL": -7.0, "Kr–C": -9.3, "Molière": 5.9}, "nuclear_stopping": {"K on Sb": {"energy_in_the_laboratory_eV": 396, "eV_Å²": {"r²SCAN": 410.0, "ZBL": 382.0}}, "Sb on K": {"energy_in_the_laboratory_eV": 1234, "eV_Å²": {"r²SCAN": 1280.0, "ZBL": 1190.0}}}}, {"energy_eV": 1000, "area_Å²": {"r²SCAN": 1.42, "LDA": 1.42, "PBE0": 1.42, "ωB97M-V": 1.43, "Hartree–Fock": 1.43, "MP2": 1.43, "CCSD(T)": 1.43, "ZBL": 1.36, "Kr–C": 1.33, "Molière": 1.58}, "formulas'_errors_in_%_of_r²SCAN's_area": {"ZBL": -4.8, "Kr–C": -6.6, "Molière": 10.8}, "nuclear_stopping": {"K on Sb": {"energy_in_the_laboratory_eV": 1321, "eV_Å²": {"r²SCAN": 692.0, "ZBL": 659.0}}, "Sb on K": {"energy_in_the_laboratory_eV": 4114, "eV_Å²": {"r²SCAN": 2160.0, "ZBL": 2050.0}}}}, {"energy_eV": 3000, "area_Å²": {"r²SCAN": 0.699, "LDA": 0.696, "PBE0": 0.699, "ωB97M-V": 0.7, "Hartree–Fock": 0.702, "MP2": 0.701, "CCSD(T)": 0.701, "ZBL": 0.677, "Kr–C": 0.667, "Molière": 0.765}, "formulas'_errors_in_%_of_r²SCAN's_area": {"ZBL": -3.3, "Kr–C": -4.6, "Molière": 9.3}, "nuclear_stopping": {"K on Sb": {"energy_in_the_laboratory_eV": 3963, "eV_Å²": {"r²SCAN": 1020.0, "ZBL": 987.0}}, "Sb on K": {"energy_in_the_laboratory_eV": 12343, "eV_Å²": {"r²SCAN": 3180.0, "ZBL": 3070.0}}}}]}, "electronic_states": {"about": "In r²SCAN. The screening is the energy as a share of the bare nuclei's repulsion. The spin is the excess of electrons with one spin over those with the other, or 2S. Where S² is well over S(S + 1), the determinant mixes several spin states, and its spin needn't be the true ground state's. Other methods' spins are given where their lowest configuration's differs. A dipole is positive if the second atom's end is. The next configuration's energy is over the lowest's, and is given only where one that was run lies within 1 eV. It has to differ in its numbers of σ, π, δ or φ electrons, or of doubly filled orbitals.", "values": [{"distance_Å": 0.25, "screening": 0.18, "electrons": "28 σ, 28 π, 12 δ, 2 φ", "spin": 0, "S²": 1.0, "highest_filled_level_eV": -1.25, "dipole_D": 2.64, "spin_in_other_methods": {"LDA": 2, "PBE0": 2, "ωB97M-V": 2, "Hartree–Fock": 2, "MP2": 2, "CCSD(T)": 2}, "next_configuration_eV": 0.91, "starts_tried": 17}, {"distance_Å": 0.3, "screening": 0.143, "electrons": "30 σ, 28 π, 12 δ", "spin": 0, "S²": 0.0, "highest_filled_level_eV": -3.09, "dipole_D": 4.45, "next_configuration_eV": 0.61, "starts_tried": 14}, {"distance_Å": 0.35, "screening": 0.112, "electrons": "29 σ, 29 π, 12 δ", "spin": 2, "S²": 2.0, "highest_filled_level_eV": -3.26, "dipole_D": 2.36, "next_configuration_eV": 0.43, "starts_tried": 18}, {"distance_Å": 0.4, "screening": 0.0902, "electrons": "28 σ, 30 π, 12 δ", "spin": 2, "S²": 2.01, "highest_filled_level_eV": -3.19, "dipole_D": -3.45, "next_configuration_eV": 0.64, "starts_tried": 14}, {"distance_Å": 0.45, "screening": 0.0738, "electrons": "28 σ, 30 π, 12 δ", "spin": 2, "S²": 2.01, "highest_filled_level_eV": -3.25, "dipole_D": -3.66, "starts_tried": 19}, {"distance_Å": 0.5, "screening": 0.0614, "electrons": "28 σ, 30 π, 12 δ", "spin": 2, "S²": 2.02, "highest_filled_level_eV": -3.18, "dipole_D": -3.58, "starts_tried": 21}, {"distance_Å": 0.6, "screening": 0.0433, "electrons": "30 σ, 30 π, 10 δ", "spin": 4, "S²": 6.01, "highest_filled_level_eV": -3.79, "dipole_D": -3.24, "spin_in_other_methods": {"LDA": 2}, "next_configuration_eV": 0.33, "starts_tried": 20}, {"distance_Å": 0.7, "screening": 0.0299, "electrons": "30 σ, 30 π, 10 δ", "spin": 4, "S²": 6.01, "highest_filled_level_eV": -3.8, "dipole_D": -1.58, "starts_tried": 23}, {"distance_Å": 0.8, "screening": 0.0214, "electrons": "30 σ, 30 π, 10 δ", "spin": 4, "S²": 6.01, "highest_filled_level_eV": -3.11, "dipole_D": -0.83, "next_configuration_eV": 0.9, "starts_tried": 20}, {"distance_Å": 0.9, "screening": 0.0159, "electrons": "30 σ, 31 π, 9 δ", "spin": 2, "S²": 2.01, "highest_filled_level_eV": -3.6, "dipole_D": -2.96, "next_configuration_eV": 0.72, "starts_tried": 17}, {"distance_Å": 1.0, "screening": 0.012, "electrons": "30 σ, 32 π, 8 δ", "spin": 0, "S²": 0.0, "highest_filled_level_eV": -4.26, "dipole_D": -5.42, "next_configuration_eV": 0.38, "starts_tried": 12}, {"distance_Å": 1.1, "screening": 0.00911, "electrons": "30 σ, 32 π, 8 δ", "spin": 0, "S²": 0.0, "highest_filled_level_eV": -4.16, "dipole_D": -5.99, "starts_tried": 14}, {"distance_Å": 1.2, "screening": 0.00686, "electrons": "30 σ, 32 π, 8 δ", "spin": 0, "S²": 0.0, "highest_filled_level_eV": -4.07, "dipole_D": -6.27, "starts_tried": 14}, {"distance_Å": 1.3, "screening": 0.0051, "electrons": "30 σ, 32 π, 8 δ", "spin": 0, "S²": 0.0, "highest_filled_level_eV": -4.01, "dipole_D": -6.37, "starts_tried": 14}, {"distance_Å": 1.4, "screening": 0.00376, "electrons": "30 σ, 32 π, 8 δ", "spin": 0, "S²": 0.0, "highest_filled_level_eV": -3.97, "dipole_D": -6.38, "starts_tried": 10}, {"distance_Å": 1.5, "screening": 0.00277, "electrons": "30 σ, 32 π, 8 δ", "spin": 0, "S²": 0.0, "highest_filled_level_eV": -3.95, "dipole_D": -6.37, "starts_tried": 10}, {"distance_Å": 1.6, "screening": 0.00204, "electrons": "30 σ, 32 π, 8 δ", "spin": 0, "S²": 0.0, "highest_filled_level_eV": -3.93, "dipole_D": -6.37, "starts_tried": 10}, {"distance_Å": 1.8, "screening": 0.00112, "electrons": "30 σ, 32 π, 8 δ", "spin": 0, "S²": 0.0, "highest_filled_level_eV": -3.88, "dipole_D": -6.42, "starts_tried": 7}, {"distance_Å": 2.0, "screening": 0.000625, "electrons": "30 σ, 32 π, 8 δ", "spin": 0, "S²": 0.0, "highest_filled_level_eV": -3.8, "dipole_D": -6.6, "next_configuration_eV": 0.86, "starts_tried": 8}, {"distance_Å": 2.2, "screening": 0.00036, "electrons": "30 σ, 32 π, 8 δ", "spin": 0, "S²": 0.0, "highest_filled_level_eV": -3.71, "dipole_D": -6.95, "spin_in_other_methods": {"Hartree–Fock": 2}, "next_configuration_eV": 0.04, "starts_tried": 16}, {"distance_Å": 2.4, "screening": 0.000114, "electrons": "31 σ, 31 π, 8 δ", "spin": 2, "S²": 2.01, "highest_filled_level_eV": -3.29, "dipole_D": -7.66, "next_configuration_eV": 0.6, "starts_tried": 17}, {"distance_Å": 2.6, "screening": -4.58e-05, "electrons": "31 σ, 31 π, 8 δ", "spin": 2, "S²": 2.01, "highest_filled_level_eV": -3.11, "dipole_D": -8.38, "next_configuration_eV": 0.21, "starts_tried": 18}, {"distance_Å": 2.8, "screening": -0.000153, "electrons": "32 σ, 30 π, 8 δ", "spin": 2, "S²": 2.01, "highest_filled_level_eV": -3.15, "dipole_D": -8.27, "next_configuration_eV": 0.06, "starts_tried": 18}]}, "convergence_with_the_basis": [{"distance_Å": 0.4, "r²SCAN_eV": {"double_zeta": 3178.2, "triple_zeta": 3145.2, "quadruple_zeta": 3139.2}, "triple_over_quadruple_in_%": 0.2}, {"distance_Å": 0.9, "r²SCAN_eV": {"double_zeta": 252.1, "triple_zeta": 246.2, "quadruple_zeta": 245.7}, "triple_over_quadruple_in_%": 0.2}, {"distance_Å": 1.5, "r²SCAN_eV": {"double_zeta": 26.21, "triple_zeta": 25.73, "quadruple_zeta": 25.6}, "triple_over_quadruple_in_%": 0.5}, {"distance_Å": 2.2, "r²SCAN_eV": {"double_zeta": 2.406, "triple_zeta": 2.282, "quadruple_zeta": 2.249}, "triple_over_quadruple_in_%": 1.5}], "against_VASP": {"about": "How close VASP's PAW files can come. These are other runs than those above: r²SCAN without spin and with Fermi smearing of 0.3 eV, for the pair and its atoms, so that both codes treat spin and occupations alike. The values are free energies. VASP had its PBE-made files, a cubic box of 11 Å and the stated cutoff. Its error is against PySCF with all electrons, and includes those of its frozen cores, its overlapping spheres, its cutoff and its box, and that of PySCF's basis. The box's reached 3.5% in tests with Cs, at 3 eV. VASP's error is given as a percentage only where the all-electron repulsion is over 3 eV. A null is a run that didn't converge or finish, as VASP's may not where its spheres overlap far.", "values": [{"distance_Å": 0.9, "all_electrons_eV": 245.3, "VASP_eV": {"K_pv and Sb at 400 eV": 39.34, "K_sv and Sb at 400 eV": 114.3, "K_sv_GW and Sb_sv_GW at 900 eV": 279.3}, "error_in_%": {"K_pv and Sb at 400 eV": -84.0, "K_sv and Sb at 400 eV": -53.4, "K_sv_GW and Sb_sv_GW at 900 eV": 13.9}}, {"distance_Å": 1.0, "all_electrons_eV": 166.8, "VASP_eV": {"K_pv and Sb at 400 eV": 26.6, "K_sv and Sb at 400 eV": 83.53, "K_sv_GW and Sb_sv_GW at 900 eV": 183.5}, "error_in_%": {"K_pv and Sb at 400 eV": -84.0, "K_sv and Sb at 400 eV": -49.9, "K_sv_GW and Sb_sv_GW at 900 eV": 10.0}}, {"distance_Å": 1.1, "all_electrons_eV": 114.9, "VASP_eV": {"K_pv and Sb at 400 eV": 20.41, "K_sv and Sb at 400 eV": 64.96, "K_sv_GW and Sb_sv_GW at 900 eV": 121.0}, "error_in_%": {"K_pv and Sb at 400 eV": -82.2, "K_sv and Sb at 400 eV": -43.5, "K_sv_GW and Sb_sv_GW at 900 eV": 5.3}}, {"distance_Å": 1.2, "all_electrons_eV": 79.08, "VASP_eV": {"K_pv and Sb at 400 eV": 17.77, "K_sv and Sb at 400 eV": 53.18, "K_sv_GW and Sb_sv_GW at 900 eV": 80.01}, "error_in_%": {"K_pv and Sb at 400 eV": -77.5, "K_sv and Sb at 400 eV": -32.8, "K_sv_GW and Sb_sv_GW at 900 eV": 1.2}}, {"distance_Å": 1.3, "all_electrons_eV": 54.09, "VASP_eV": {"K_pv and Sb at 400 eV": 16.53, "K_sv and Sb at 400 eV": 43.33, "K_sv_GW and Sb_sv_GW at 900 eV": 53.52}, "error_in_%": {"K_pv and Sb at 400 eV": -69.4, "K_sv and Sb at 400 eV": -19.9, "K_sv_GW and Sb_sv_GW at 900 eV": -1.1}}, {"distance_Å": 1.4, "all_electrons_eV": 36.86, "VASP_eV": {"K_pv and Sb at 400 eV": 15.34, "K_sv and Sb at 400 eV": 33.54, "K_sv_GW and Sb_sv_GW at 900 eV": 36.29}, "error_in_%": {"K_pv and Sb at 400 eV": -58.4, "K_sv and Sb at 400 eV": -9.0, "K_sv_GW and Sb_sv_GW at 900 eV": -1.5}}, {"distance_Å": 1.5, "all_electrons_eV": 25.1, "VASP_eV": {"K_pv and Sb at 400 eV": 13.7, "K_sv and Sb at 400 eV": 24.63, "K_sv_GW and Sb_sv_GW at 900 eV": 24.78}, "error_in_%": {"K_pv and Sb at 400 eV": -45.4, "K_sv and Sb at 400 eV": -1.9, "K_sv_GW and Sb_sv_GW at 900 eV": -1.3}}, {"distance_Å": 1.6, "all_electrons_eV": 17.12, "VASP_eV": {"K_pv and Sb at 400 eV": 11.63, "K_sv and Sb at 400 eV": 17.49, "K_sv_GW and Sb_sv_GW at 900 eV": 16.96}, "error_in_%": {"K_pv and Sb at 400 eV": -32.1, "K_sv and Sb at 400 eV": 2.1, "K_sv_GW and Sb_sv_GW at 900 eV": -1.0}}, {"distance_Å": 1.8, "all_electrons_eV": 8.006, "VASP_eV": {"K_pv and Sb at 400 eV": 7.283, "K_sv and Sb at 400 eV": 8.369, "K_sv_GW and Sb_sv_GW at 900 eV": 7.976}, "error_in_%": {"K_pv and Sb at 400 eV": -9.0, "K_sv and Sb at 400 eV": 4.5, "K_sv_GW and Sb_sv_GW at 900 eV": -0.4}}, {"distance_Å": 2.0, "all_electrons_eV": 3.649, "VASP_eV": {"K_pv and Sb at 400 eV": 3.848, "K_sv and Sb at 400 eV": 3.8, "K_sv_GW and Sb_sv_GW at 900 eV": 3.666}, "error_in_%": {"K_pv and Sb at 400 eV": 5.5, "K_sv and Sb at 400 eV": 4.1, "K_sv_GW and Sb_sv_GW at 900 eV": 0.5}}, {"distance_Å": 2.2, "all_electrons_eV": 1.341, "VASP_eV": {"K_pv and Sb at 400 eV": 1.576, "K_sv and Sb at 400 eV": 1.422, "K_sv_GW and Sb_sv_GW at 900 eV": 1.377}}]}, "run_times": ["a free atom's levels in PySCF, in r²SCAN and then Hartree–Fock, to choose its frozen core, 2 runs (1 atoms): 3 to 17 s each on 16 vCPUs (AMD EPYC).", "all-electron runs of a free atom in PySCF: a search of its configurations in r²SCAN, and then LDA, PBE0, ωB97M-V, Hartree–Fock, MP2 and CCSD(T), 2 runs (1 atoms): 12 to 54 s each on 16 vCPUs (AMD EPYC).", "all-electron runs of the pair at each distance in PySCF: a search of its configurations in r²SCAN, and then LDA, PBE0, ωB97M-V, Hartree–Fock, MP2 and CCSD(T) (2 atoms): 2,489 s on 32 vCPUs (AMD EPYC).", "a search of the pair's configurations, in all-electron Hartree–Fock in PySCF (2 atoms): 1,070 s on 16 vCPUs (AMD EPYC).", "all-electron r²SCAN single points without spin in PySCF, of the pair and its atoms (2 atoms): 83 s on 16 vCPUs (AMD EPYC)."]}